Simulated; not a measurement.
{"formula": "Tl2Hg3Se4", "space_group": "C2/c", "property": "orbital make-up of the electronic states", "method": {"name": "r²SCAN+rVV10, with Löwdin's projections of the states", "program": "our DFT code", "known_error": "In our tests on 61 crystals, our DFT code and VASP agreed within 0.05 eV on a centre and 1 point on a share nine times in ten, but another choice of orbitals often changes a share by 10 to 60% of itself, and typically moves a centre by 0.1 eV, or by 0.3 for an early metal's d and 0.7 for a metal's p."}, "notes": ["Our DFT code projects the states on free atoms' orbitals, made orthogonal by Löwdin's method, and our own script averages over energy, so counts and shares are approximate.", "A shell's centre is the mean energy of the middle 80% of its filled states, over all its element's atoms, and its marks are the means around their 10% and 90% points. Its count includes its share of the bonds, so a formally empty shell has one too.", "Energies are from the valence-band top, and states are counted down to −17 eV. A shell may have gaps between its marks, so its centre is a mean and needn't be a level. Weight in a distant band can pull a mark far out, and the centre too.", "The shares of the highest filled and the lowest empty state are means over any states that are degenerate with them. Those within 0.3 eV can differ, since a flatter band nearby can outweigh that state.", "These states are calculated without spin–orbit coupling, which would split Hg 5d, Se 4p and Tl 6p.", "The remaining notes are on the crystal's structure and ground state.", "The gap in r²SCAN+rVV10 is typically 20 to 30% too narrow, by our tests."], "caution": "Some of these results are doubtful; see the notes after them.", "structure": {"cell": {"a": 12.01, "b": 6.972, "c": 13.282, "beta": 116.2}, "sites": [["Tl", "8f", 0.1661, 0.0861, 0.0472], ["Hg", "4e", 0, 0.1349, 0.25], ["Hg", "8f", 0.0572, 0.3802, 0.6528], ["Se", "8f", 0.0987, 0.3597, 0.4325], ["Se", "8f", 0.1839, 0.1026, 0.7624]], "relaxed_in": "r²SCAN+rVV10", "starting_structure": "a measured one from the Crystallography Open Database"}, "values": {"filled_shells": {"Tl 6s": {"electrons_per_atom": 1.9, "centre_eV": -4.37, "lower_mark_eV": -6.5, "upper_mark_eV": -0.8}, "Tl 6p": {"electrons_per_atom": 1.2, "centre_eV": null, "lower_mark_eV": null, "upper_mark_eV": -0.7}, "Hg 5d": {"electrons_per_atom": 9.9, "centre_eV": -6.54, "lower_mark_eV": -7.1, "upper_mark_eV": -5.6}, "Se 4p": {"electrons_per_atom": 4.7, "centre_eV": -2.0, "lower_mark_eV": -5.7, "upper_mark_eV": -0.5}}, "shares_within_0.3_eV_of_the_valence_band_top_percent": {"Se 4p": 75, "Tl 6s": 10, "Tl 6p": 7, "Hg 5d": 4, "the rest": 3}, "shares_within_0.3_eV_of_the_conduction_band_bottom_percent": {"Se 4p": 38, "Tl 6p": 6, "Hg 5d": 4, "Tl 6s": 1, "the rest": 51}, "shares_of_the_highest_filled_state_percent": {"Se 4p": 71, "Tl 6s": 17, "Tl 6p": 7, "Hg 5d": 3, "the rest": 2}, "shares_of_the_lowest_empty_state_percent": {"Se 4p": 35, "Hg 5d": 4, "Tl 6p": 4, "Tl 6s": 2, "the rest": 55}}, "ground_state": {"method": "r²SCAN+rVV10", "program": "our DFT code", "energy_above_hull_meV_per_atom": 0, "magnetic_order": "none"}, "notes_on_the_results": {"notes": ["Part of Tl 6p lies far down, among the s bands, which pull its lower mark down to −12.7 eV, and can pull its centre too, which comes out at −3.91 eV, so neither is given as a value.", "The rest of the states lies in shells that aren't named, such as most elements' outer s, or in no orbital, as between the atoms. At the conduction-band bottom it is so large that the named shells are a poor description. Most metals' empty p shells aren't projected on, so their neighbours' counts and shares take in part of that weight."]}, "run_times": {"this_property": ["Our DFT code, r²SCAN+rVV10 single point with density of states (18 atoms, 5×5×5 k-mesh, 10×10×10 k-mesh for the density of states): 1.9 min on 16 vCPUs (AMD EPYC)."]}}